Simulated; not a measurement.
{"formula": "VP2O7", "space_group": "P-1", "property": "Bader charges", "method": {"name": "r²SCAN+U (U = 1 eV on V), with Bader's analysis of the density", "program": "our DFT code", "known_error": "In our tests on over 100 crystals, our DFT code's and VASP's mean charges of an element differed by 0.01 e in the median, and by about 0.3 e at most, in perchlorates, where our DFT code's match a calculation with all the electrons."}, "notes": ["Sites are numbered by element in the order of the structure's list, and are given only where an element's atoms differ by 0.05 e or more.", "A Bader charge is not an oxidation state: in a salt it's usually smaller, and in an alloy it also counts how the atoms share the space.", "Our own script averages the atoms' charges, and gives any maximum of the density on a bond between two like atoms of a non-metal or metalloid to those atoms.", "The remaining notes are on the crystal's structure and ground state.", "r²SCAN+U can choose the wrong magnetic order, or give one to a crystal that really has none.", "A U can give moments to a compound with one d electron that really has none, as it does the metal SrVO₃, and VO₂, whose ions really pair."], "caution": "The crystal's structure or ground state is in some doubt; see the notes after the results.", "structure": {"cell": {"a": 5.112, "b": 6.616, "c": 7.929, "alpha": 69.7, "beta": 87.49, "gamma": 88.11}, "sites": [["V", "2i", 0.2372, 0.2013, 0.2295], ["P", "2i", 0.2411, 0.1068, 0.6708], ["P", "2i", 0.2849, 0.4678, 0.8022], ["O", "2i", 0.0371, 0.9485, 0.2567], ["O", "2i", 0.0881, 0.6498, 0.7408], ["O", "2i", 0.2031, 0.2966, 0.9829], ["O", "2i", 0.2735, 0.1185, 0.4754], ["O", "2i", 0.2843, 0.3484, 0.6587], ["O", "2i", 0.4378, 0.461, 0.1981], ["O", "2i", 0.447, 0.9631, 0.7866]], "relaxed_in": "r²SCAN+U (U = 1 eV on V)", "starting_structure": "a calculated one from the Alexandria database"}, "values": {"mean_charges_e": {"V": 2.37, "P": 3.91, "O": -1.45}, "charges_of_unlike_sites_e": {"O1": -1.42, "O2": -1.47, "O3": -1.39, "O4": -1.4, "O5": -1.59, "O6": -1.46, "O7": -1.45}, "mean_basin_volumes_Å3": {"V": 6.7, "P": 2.8, "O": 15.6}}, "ground_state": {"method": "r²SCAN+U", "program": "our DFT code", "energy_above_hull_meV_per_atom": 0, "magnetic_order": "antiferromagnetic", "kind_of_order_is_decided_in_this_method": false}, "notes_on_the_results": {"notes": ["The basins leave out 3% of the cell, where the density is under 0.001 electrons per bohr³.", "The remaining notes are on the crystal's structure and ground state.", "The magnetic order is undecided, since the lowest states are too close to rank with confidence.", "The gap depends on the order: in r²SCAN+U and on the same k-points, another state, with a net moment of 1.0 μB per formula unit, has a gap that is 0.29 eV narrower."]}, "run_times": {"this_property": ["Our DFT code, r²SCAN+U single point with Bader charges (40 atoms, 80 k-points, spin-polarised): 2.3 min on 16 vCPUs (Intel Xeon)."]}}